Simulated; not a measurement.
{"formula": "Mn3CAs", "space_group": "Cmcm", "property": "magnetocrystalline anisotropy and orbital moments", "method": {"name": "r²SCAN with spin–orbit coupling, in the projected form, by second variation, summed by tetrahedra, without the spins' canting", "program": "dft", "known_error": "On 20 ferromagnetic metals in our tests, given their measured structures and orders, it had the measured easy direction for 16 and the anisotropy constant within a factor of two for 10, but another order can reverse its sign. r²SCAN has no unique form for spins that can tilt. On 60 random magnets with small cells, in the DFT code but with smearing, older PAW data and coarser k-meshes, the spin–orbit part in its multicollinear form, which we trust less, differed from the projected form's by a median of 21%, and had the other sign for 6."}, "notes": ["The anisotropy is for 0 K, and includes the dipolar energy. We haven't tested the orbital moments against measurements.", "The remaining notes are on the crystal's structure and ground state.", "r²SCAN can give a metal moments that are too large, or that the real one lacks, and can choose the wrong order."], "values": {"anisotropy_constant_MJ_per_m3": 0.013, "anisotropy_energy_meV_per_magnetic_atom": 0.0017, "easy_axis": "a", "hard_axis": "c", "direction_is_clear_of_the_k_point_error": false, "orbital_moments_μB": {"spins along a": {"Mn1": 0.006, "Mn2": 0.014}, "spins along b": {"Mn1": 0.008, "Mn2": 0.015}}}, "structure": {"cell": {"a": 3.133, "b": 10.38, "c": 7.592}, "sites": [["Mn", "4c", 0, 0.0488, 0.25], ["Mn", "8f", 0, 0.375, 0.0494], ["C", "4a", 0, 0, 0], ["As", "4c", 0, 0.7472, 0.25]], "relaxed_in": "r²SCAN", "starting_structure": "a calculated one from the Open Quantum Materials Database"}, "ground_state": {"method": "r²SCAN", "program": "dft", "energy_above_hull_meV_per_atom": 61, "magnetic_order": "antiferromagnetic"}, "notes_on_the_results": {"notes": ["In the calculated order, spins are opposed in all of the Mn2–Mn2 pairs at 2.70 Å and in none of the Mn1–Mn2 pairs at 2.83 Å. An element's sites are numbered as they come in the structure. The real crystal's pattern can be another.", "Spin–orbit coupling is added to the collinear state by second variation. In r²SCAN the spin moments within atomic spheres are Mn1 ±2.80, Mn2 ±2.91, As ±0.09 μB.", "The easiest direction comes out as a. Spins along b cost 0.0017 meV per magnetic atom more, and along c, the hardest, 0.0553. The barrier between the first two is K = 0.013 MJ/m³, to within about 0.037 from the k-points and how they are summed. K is too near its error, so which direction is easier isn't settled.", "In meV per magnetic atom, the energy along b less that along a is made of −0.042 from spin–orbit coupling in second variation with smearing, +0.000 from removing the smearing and +0.044 from the dipolar fields between the atoms (without a sample's shape). Half the change in each element's spin–orbit energy is Mn −0.026, C +0.000, As −0.013. That splits what two elements cause together equally between them, and would add up to the first part if second order were exact.", "Orbital moments are means over a site's atoms, projected on orthogonalised (Löwdin) atomic orbitals, in second variation, and positive where parallel to the atom's spin.", "The dipolar part is summed over the spin density of the run without spin–orbit coupling. It leaves out each atom's field on itself, taking an atom to be all the points that lie nearest to it. With touching spheres as the atoms, it would be +0.039 meV per magnetic atom, in place of +0.044.", "In its projected form, r²SCAN sees the spin density only along the direction that is being tested, so a tilt of the spins away from that direction has no exchange field. Symmetry lets the spins cant when they lie along some of these directions. The projected form leaves out the energy of that canting, which can exceed the whole anisotropy, and reverse its sign.", "The finest k-mesh has 8,748 points. The directions' energies are summed on it by tetrahedra, which have no smearing but converge more slowly with the k-mesh. The density, the spin and orbital moments and the elements' shares have a Gaussian smearing of 0.1 eV. The PAW data and the cutoff, of 528 eV, are the defaults of the DFT code."]}, "run_times": {"this_property": ["r²SCAN single point (10 atoms, 324 k-points, spin-polarised): 92 s on 4 vCPUs (Intel Xeon).", "NumPy and SciPy, dipolar sum over the spin density: 9 s on 4 vCPUs (Intel Xeon).", "r²SCAN single point with force-theorem magnetic anisotropy, continued from the converged state, 2 runs (10 atoms, 324 k-points, spin-polarised): 12 min (2,592-point k-mesh for the non-self-consistent bands) and 28 min (8,748-point k-mesh for the non-self-consistent bands) on 4 vCPUs (Intel Xeon).", "Together these used 2.8 vCPU-hours."]}}